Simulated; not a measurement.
{"formula": "KMgF3", "space_group": "Pm-3m", "property": "the elastic constants, and the bulk, shear and Young's moduli", "method": {"name": "small strains, starting from the crystal as relaxed in BEEF-vdW", "program": "VASP 6.6.1", "run_in": "BEEF-vdW", "as_run": ["VASP strained the relaxed crystal, in BEEF-vdW."], "in_general": "The cell is strained slightly along each independent direction, its atoms are relaxed, and the elastic constants are read from the stresses, in the ground state's own method and magnetic order. The moduli are Hill's means for a dense polycrystal at 0 K. They say how a perfect crystal gives at first, and nothing of when it yields or breaks. Our DFT code, VASP or ABINIT gives the forces and stresses, and our own scripts fit the constants to them. Outside our DFT code they also relax the atoms, and they correct VASP's stress for its cutoff."}, "notes": ["VASP strained the relaxed crystal, in BEEF-vdW."], "structure": {"cell": {"a": 4.098}, "sites": [["K", "1a", 0, 0, 0], ["Mg", "1b", 0.5, 0.5, 0.5], ["F", "3c", 0, 0.5, 0.5]], "relaxed_in": "BEEF-vdW", "starting_structure": "a measured one from the Crystallography Open Database"}, "values": {"bulk_modulus_in_GPa": 63, "shear_modulus_in_GPa": 42, "Young's_modulus_in_GPa": 103}, "notes_on_the_results": {"notes": ["Elastic constants in GPa (atoms relaxed under strains of about 1%): C₁₁ = 115, C₁₂ = 36.9, C₄₄ = 44.4.", "A polycrystal, by Hill's mean: bulk modulus 62.9 GPa, shear modulus 42.1 GPa, Young's modulus 103 GPa, Poisson's ratio 0.23."]}, "run_times": {"this_calculation": ["The learned potential PET-OMat, finite-difference Hessian to precondition DFT's relaxation, 2 runs (5 atoms): 1 s each on 4 vCPUs (Intel Xeon).", "VASP, BEEF-vdW relaxation in a fixed cell for the elastic constants, 2 runs (5 atoms, 256 k-points, 1 step): 27 to 36 s each on 16 vCPUs (Intel Xeon).", "Together these used 17 vCPU-minutes."]}}